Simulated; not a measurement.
{"material": "amorphous Al₄₁Si₂₉Ge₁₈B₁₂ oxide", "family": "silicate glasses and oxynitrides", "design": {"base": "Al", "second": "Si", "second_percent": 29, "third": "B", "third_percent": 12, "fourth": "Ge", "fourth_percent": 18, "nitrogen": 0}, "nominal_atomic_percent": {"Al": 14.99, "B": 4.39, "Ge": 6.58, "O": 63.44, "Si": 10.6}, "method": "One cell of this glass, which learned potentials quenched from the melt and DFT then relaxed. One cell's values scatter about the glass's. Springs kept the hot anions from pairing. So fast a quench leaves more disorder than a real glass has, and the composition may really crystallise or unmix. VASP then calculated the cells in r²SCAN+rVV10 at one k-point, without spin. A cell counts as relaxed if no force is over 0.15 eV/Å. A learned potential proposes how the ions follow a strain or a field, and directions in which it slides are pinned. That can leave one cell's modulus a fifth too high. The moduli are Voigt's averages, an upper bound. Neighbours are counted within 1.32 times the cation's usual distance to its three nearest anions, and their means are over the cations. The mean bond length averages each kind of bond's median. The formation energy is from the elements' crystals and molecules, whose runs had their own cutoff and k-meshes, with no correction. The electrons' responses are plain r²SCAN's. The spectrum is of independent electrons on a finer mesh, with the empty bands raised by HSE06's shift. Tauc's line is fitted where α is 30,000 to 200,000 per cm, and no gap is given where it ends well below the cells' lowest transitions. The index is at 633 nm, from ε∞ in a finite field, with that spectrum's dispersion.", "check_against_measurements": {"summary": "Against measurements on dense films and bulk glasses of oxides and oxynitrides, this method's mean error, and its root-mean-square error in a change, were: density 1% low and 5% (45 cases); Young's modulus 18% low and 21% (29 cases); index 1% high and 3% (34 cases); dielectric constant κ 3% low and 37% (76 cases); Tauc gap 13% low and 23% (31 cases, and 1 with no value). Over amorphous materials of all sorts, they were 1% high and 2% for 50 bond lengths, and 1% high and 13% for 53 coordination numbers. No formation energy or thermal conductivity was compared.", "properties": {"density": {"bar": "met", "least_change_taken_as_resolved": "12%"}, "Young's modulus": {"bar": "missed, with an error in a change of 21% (23% among films), against a bar of 11% and 64% for predicting no change", "least_change_taken_as_resolved": "26%"}, "refractive index": {"bar": "missed, with an error in a change of 4.1% among films, against a bar of 3.5% and 19% for predicting no change", "least_change_taken_as_resolved": "7%"}, "dielectric constant κ": {"bar": "missed, with an error in a change of 37% (45% among films), against a bar of 15% and 90% for predicting no change", "least_change_taken_as_resolved": "45%"}, "Tauc gap": {"bar": "missed, with an error in a change of 23%, against a bar of 9% and 39% for predicting no change", "least_change_taken_as_resolved": "26%"}, "mean bond length": {"bar": "missed, with an error in a change of 2.7% among films, against a bar of 2% and 22% for predicting no change", "least_change_taken_as_resolved": "4%"}, "mean coordination number": {"bar": "missed, with an error in a change of 13% (15% among films), against a bar of 10% and 69% for predicting no change", "least_change_taken_as_resolved": "17%"}}}, "atoms_in_the_cell": {"Al": 15, "B": 5, "Ge": 6, "O": 64, "Si": 11}, "density_g_per_cm3": 2.708, "youngs_modulus_gpa": 67.942, "mean_coordination": 4.0, "mean_bond_length_angstrom": 1.692, "formation_energy_ev_per_atom": -2.734, "static_dielectric_constant": 5.738, "refractive_index": 1.557, "tauc_gap_ev": 5.432, "bulk_modulus_gpa": 45.982, "shear_modulus_gpa": 27.096, "electronic_dielectric_constant": 2.392, "hse06_gap_between_levels_at_gamma_ev": 5.532, "failures": [], "structure_from_the_learned_potential": {"cubic_cell_side_angstrom": 11.128, "positions_angstrom": {"Al": [[9.691, 2.957, 1.553], [10.496, 6.016, 5.222], [10.249, 8.545, 6.034], [1.978, 6.827, 5.627], [6.421, 4.012, 8.298], [6.165, 0.935, 9.039], [8.436, 0.214, 1.855], [6.211, 5.939, 10.735], [7.291, 2.873, 0.026], [3.596, 6.961, 0.983], [2.451, 0.19, 0.94], [1.263, 10.547, 3.76], [1.05, 2.301, 2.687], [2.393, 7.809, 8.308], [5.914, 5.961, 6.299]], "B": [[0.962, 10.259, 9.995], [9.342, 5.41, 2.862], [2.798, 9.587, 6.007], [3.892, 2.416, 8.65], [4.59, 9.554, 0.938]], "Ge": [[10.307, 10.565, 7.974], [1.635, 2.967, 10.94], [3.512, 10.755, 8.475], [8.452, 1.668, 7.041], [3.277, 4.599, 7.524], [10.262, 4.433, 9.983]], "O": [[7.257, 1.438, 10.201], [0.964, 5.195, 5.349], [3.294, 3.647, 9.0], [1.967, 10.121, 9.098], [5.884, 9.279, 1.397], [7.117, 0.442, 7.464], [9.854, 1.121, 7.929], [1.755, 0.701, 2.493], [9.836, 6.305, 3.577], [9.589, 5.059, 8.537], [5.03, 4.718, 7.281], [4.56, 5.566, 0.317], [1.908, 3.254, 3.791], [5.283, 2.44, 8.571], [0.65, 9.371, 2.657], [8.874, 9.633, 7.41], [3.108, 1.386, 8.361], [2.488, 6.145, 7.431], [3.913, 8.558, 8.756], [3.547, 10.464, 6.754], [6.801, 4.411, 10.006], [9.287, 9.029, 4.68], [5.265, 7.432, 6.831], [5.884, 6.947, 9.402], [10.416, 2.289, 3.222], [2.49, 9.862, 4.738], [3.252, 6.381, 4.538], [5.817, 5.697, 4.608], [9.442, 4.711, 5.833], [1.244, 7.42, 9.551], [0.211, 2.676, 5.693], [6.905, 6.78, 0.993], [2.084, 1.325, 10.809], [8.901, 1.567, 5.364], [7.709, 3.056, 7.602], [3.876, 8.532, 0.401], [8.93, 4.442, 2.191], [0.372, 7.505, 5.294], [8.282, 1.885, 1.472], [9.512, 6.987, 6.672], [7.159, 8.114, 3.356], [4.932, 10.933, 9.423], [0.659, 3.587, 9.632], [5.761, 3.266, 0.938], [7.747, 10.681, 3.239], [9.773, 10.477, 1.237], [0.389, 2.947, 1.165], [4.047, 10.769, 1.13], [6.939, 9.671, 5.554], [9.177, 3.45, 10.953], [2.708, 3.536, 6.285], [4.273, 4.629, 2.731], [7.311, 5.519, 7.304], [10.835, 8.106, 0.516], [2.44, 8.357, 6.573], [0.178, 9.676, 6.919], [4.772, 7.127, 2.518], [0.047, 0.296, 4.633], [10.787, 10.37, 9.642], [1.175, 10.167, 0.261], [2.975, 3.549, 0.789], [6.459, 9.215, 8.207], [1.932, 6.594, 0.864], [10.792, 5.717, 11.005]], "Si": [[10.423, 1.685, 4.784], [6.282, 7.834, 2.033], [7.824, 9.38, 4.181], [8.933, 5.508, 7.129], [11.045, 9.502, 1.266], [5.38, 8.002, 8.326], [7.306, 9.937, 7.083], [4.516, 5.907, 3.701], [4.447, 4.122, 1.195], [1.451, 3.643, 5.27], [0.702, 6.971, 11.014]]}}, "structure_relaxed_by_dft": {"cubic_cell_side_angstrom": 11.095, "positions_angstrom": {"Al": [[9.666, 2.944, 1.54], [10.461, 6.035, 5.184], [10.225, 8.553, 6.003], [1.967, 6.818, 5.624], [6.4, 4.001, 8.274], [6.151, 0.927, 9.014], [8.4, 0.219, 1.844], [6.194, 5.903, 10.704], [7.277, 2.854, 0.03], [3.582, 6.932, 0.985], [2.455, 0.185, 0.94], [1.275, 10.515, 3.755], [1.058, 2.304, 2.658], [2.368, 7.812, 8.305], [5.888, 5.939, 6.278]], "B": [[0.959, 10.221, 9.977], [9.305, 5.412, 2.838], [2.819, 9.561, 5.987], [3.874, 2.398, 8.635], [4.592, 9.523, 0.919]], "Ge": [[10.295, 10.553, 7.952], [1.632, 2.941, 10.867], [3.506, 10.707, 8.462], [8.426, 1.673, 7.015], [3.246, 4.59, 7.525], [10.222, 4.417, 9.938]], "O": [[7.254, 1.425, 10.165], [0.953, 5.199, 5.361], [3.27, 3.631, 9.008], [1.958, 10.058, 9.071], [5.893, 9.234, 1.363], [7.093, 0.445, 7.444], [9.843, 1.147, 7.9], [1.759, 0.701, 2.488], [9.813, 6.316, 3.534], [9.577, 5.071, 8.491], [5.002, 4.711, 7.274], [4.534, 5.538, 0.305], [1.882, 3.269, 3.78], [5.267, 2.434, 8.547], [0.661, 9.331, 2.666], [8.865, 9.625, 7.359], [3.089, 1.371, 8.338], [2.464, 6.137, 7.438], [3.907, 8.537, 8.736], [3.574, 10.432, 6.737], [6.785, 4.386, 9.976], [9.258, 9.028, 4.653], [5.254, 7.42, 6.801], [5.865, 6.913, 9.376], [10.389, 2.269, 3.195], [2.517, 9.838, 4.714], [3.248, 6.354, 4.549], [5.811, 5.668, 4.587], [9.401, 4.721, 5.779], [1.241, 7.398, 9.558], [0.186, 2.676, 5.679], [6.893, 6.724, 1.001], [2.063, 1.29, 10.756], [8.863, 1.54, 5.334], [7.692, 3.068, 7.567], [3.866, 8.497, 0.395], [8.904, 4.422, 2.191], [0.38, 7.516, 5.256], [8.247, 1.886, 1.469], [9.487, 6.992, 6.632], [7.135, 8.08, 3.354], [4.921, 10.901, 9.421], [0.648, 3.57, 9.564], [5.747, 3.243, 0.94], [7.688, 10.656, 3.217], [9.752, 10.46, 1.252], [0.385, 2.929, 1.134], [4.055, 10.741, 1.122], [6.902, 9.636, 5.538], [9.141, 3.436, 10.912], [2.683, 3.521, 6.286], [4.245, 4.619, 2.717], [7.284, 5.512, 7.28], [10.775, 8.072, 0.535], [2.436, 8.338, 6.565], [0.204, 9.659, 6.9], [4.755, 7.106, 2.51], [0.056, 0.287, 4.627], [10.748, 10.347, 9.628], [1.18, 10.118, 0.276], [2.96, 3.501, 0.792], [6.462, 9.18, 8.2], [1.915, 6.565, 0.906], [10.753, 5.678, 10.991]], "Si": [[10.387, 1.671, 4.759], [6.272, 7.796, 2.026], [7.788, 9.361, 4.164], [8.904, 5.509, 7.088], [11.013, 9.467, 1.281], [5.37, 7.975, 8.303], [7.287, 9.91, 7.062], [4.503, 5.888, 3.693], [4.427, 4.097, 1.186], [1.428, 3.644, 5.263], [0.688, 6.939, 11.013]]}}, "run_times": ["melt and quench on the learned potential PET-MAD-S 1.6 (with VASP's single points, to correct its pressure), 6 runs (99 to 104 atoms): 7,274 to 12,871 s each on 4 vCPUs (AMD EPYC).", "r²SCAN+rVV10 relaxation in VASP, 6 runs (99 to 104 atoms): 448 to 784 s each on 16 vCPUs (AMD EPYC, Intel Xeon).", "r²SCAN response to a field in VASP, 4 runs (99 to 104 atoms): 803 to 2,309 s each on 16 vCPUs (AMD EPYC, Intel Xeon).", "r²SCAN response to a field in VASP (again, by damped steps, as the Born charges had missed their sum rule), 3 runs (99 to 104 atoms): 2,017 to 2,819 s each on 16 vCPUs (AMD EPYC).", "r²SCAN+rVV10 force constants in VASP, 4 runs (99 to 104 atoms): 982 to 1,820 s each on 16 vCPUs (AMD EPYC, Intel Xeon).", "r²SCAN+rVV10 elastic constants in VASP, 6 runs (99 to 104 atoms): 1,497 to 3,543 s each on 16 vCPUs (AMD EPYC, Intel Xeon).", "HSE06 levels in VASP, 4 runs (99 to 104 atoms): 156 to 200 s each on 16 vCPUs (AMD EPYC, Intel Xeon).", "r²SCAN optical spectrum in VASP, 4 runs (99 to 104 atoms): 503 to 782 s each on 16 vCPUs (AMD EPYC)."]}